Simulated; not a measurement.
{"formula": "Ni6CuZn", "space_group": "P-6m2", "property": "electric field gradients and quadrupole couplings", "method": {"name": "r²SCAN", "program": "our DFT code", "known_error": "In our tests on 74 crystals, none a known magnet or with a U, 83 quadrupole couplings lay typically 10% from the measured ones, but small ones can be far off, and in four salts with nearly degenerate d orbitals Fe's Mössbauer splittings were mostly 1.6 to 3 times too large."}, "notes": ["The gradients are for atoms at rest. Vzz is the tensor's principal value of largest size. A coupling is the size of eQVzz/h, for the isotope's tabulated quadrupole moment Q (Stone, IAEA, INDC(NDS)-0833, 2021). A site's number counts its element's sites in the structure's order.", "The gradients are those of the magnetic state, whose order, uneven filling of the orbitals or slight distortion can give a site a gradient or an asymmetry that the structure's symmetry forbids. Where it makes a site's atoms differ, the largest is given. An NQR line leaves out the hyperfine field of that order, which would split it.", "The remaining notes are on the crystal's structure and ground state.", "r²SCAN can give a metal moments that are too large, or that the real one lacks, and can choose the wrong order."], "caution": "Some of these results are doubtful; see the notes after them.", "structure": {"cell": {"a": 4.968, "c": 4.069}, "sites": [["Ni", "3j", 0.5029, 0.4971, 0], ["Ni", "3k", 0.8325, 0.1675, 0.5], ["Cu", "1a", 0, 0, 0], ["Zn", "1d", "1/3", "2/3", 0.5]], "relaxed_in": "r²SCAN", "starting_structure": "a calculated one from the Alexandria database"}, "values": {"sites": {"Ni1": {"Vzz_1e21_V_per_m2": 0.59, "asymmetry": 0.22, "isotope": "61Ni", "quadrupole_coupling_size_MHz": 2.3, "highest_NQR_line_MHz": 1.16}, "Ni2": {"Vzz_1e21_V_per_m2": -0.46, "asymmetry": 0.53, "isotope": "61Ni", "quadrupole_coupling_size_MHz": 1.79, "highest_NQR_line_MHz": 0.937}, "Cu": {"Vzz_1e21_V_per_m2": -1.12, "asymmetry": 0.0, "Vzz_axis": "along c", "isotope": "63Cu", "quadrupole_coupling_size_MHz": 5.93, "highest_NQR_line_MHz": 2.97}, "Zn": {"Vzz_1e21_V_per_m2": 0.04, "asymmetry": 0.0, "isotope": "67Zn", "quadrupole_coupling_size_MHz": 0.129, "highest_NQR_line_MHz": 0.039}}}, "ground_state": {"method": "r²SCAN", "program": "our DFT code", "energy_above_hull_meV_per_atom": 49, "magnetic_order": "ferromagnetic"}, "notes_on_the_results": {"notes": ["By Löwdin's projections, Cu's d orbitals hold 9.74 electrons, and dxy + dx²−y² − (dxz + dyz)/2 − dz² is −0.02, with z along the axis of Vzz. These counts move charge from anions to cations, so they compare only between sites with like neighbours, and to about 0.03 electron. A positive imbalance makes Vzz more positive, but uneven p orbitals, which aren't counted, often outweigh it.", "The gradient at Ni1 and Ni2 is less sure than the known error says. In our repeats of gradients over 0.3 × 10²¹ V/m² that passed our other checks, our DFT code's and VASP's sizes differed by over a quarter at 17 of 48 sites of Ni and 12 of 44 of Ir, against 4% of all others.", "At Ni1, Ni2 and Zn, a coarser mesh of k-points may change the gradient by up to a quarter, or by 0.04 × 10²¹ V/m² where it is small."]}, "run_times": {"this_property": ["Our DFT code, r²SCAN single point with electric field gradients, 2 runs (8 atoms, spin-polarised): 66 s (2,704 k-points) and 2.2 min (5,780 k-points) on 16 vCPUs (AMD EPYC).", "Our DFT code, r²SCAN single point (8 atoms, 1,200 k-points, spin-polarised): 2.1 min on 4 vCPUs (AMD EPYC).", "Together these used 61 vCPU-minutes."]}}